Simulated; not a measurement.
{"formula": "NbSe2", "space_group": "P-3m1", "property": "electron–phonon coupling and superconductivity", "method": {"name": "An attempt at harmonic phonons and their coupling to the electrons by linear response in r²SCAN, without spin–orbit coupling", "program": "dft", "known_error": "In our tests, several metals that have been made had an imaginary phonon in PBEsol, and of the 48 that didn't, three had one in r²SCAN."}, "notes": ["The second relaxation and the linear response have no dispersion forces."], "structure": {"cell": {"a": 3.486, "c": 6.28}, "sites": [["Nb", "1a", 0, 0, 0], ["Se", "2d", "1/3", "2/3", 0.2626]], "relaxed_in": "r²SCAN+rVV10", "starting_structure": "a calculated one from the Materials Project"}, "values": {"electron_phonon_coupling_lambda": null, "superconducting_temperature_K": null}, "ground_state": {"method": "r²SCAN+rVV10", "program": "dft", "energy_above_hull_meV_per_atom": 47, "magnetic_order": "none"}, "notes_on_the_results": {"notes": ["No value is given. In r²SCAN it has an imaginary harmonic phonon, of 5.8i meV at q = (0.33, 0.17, 0.33) in the reciprocal axes of the cell that is given. The crystal may distort, or be held by its atoms' own motion, or the functional may be wrong. In that phonon, Nb has 88% of the atoms' mean square displacement and Se 12%. That displacement is 92% in the plane of a and b. Of the mean square motion between Nb and its nearest neighbours (Se), 19% is along the bonds and the rest across them. For the linear response, the crystal was first relaxed again in r²SCAN, where its volume is 4.9% larger and its cell's proportions change by 3%.", "The remaining notes are on the crystal's structure and ground state.", "The crystal lies 47 meV per atom above another structure of this formula, a measured one (COD 1539310) in space group P6_3/mmc."]}, "run_times": {"this_property": ["r²SCAN single point (3 atoms, 196 k-points): 4 s on 4 vCPUs (AMD EPYC).", "r²SCAN relaxation (3 atoms, 648 k-points, 6 steps): 9 s on 4 vCPUs (AMD EPYC).", "r²SCAN relaxation (3 atoms, 3,610 k-points, 5 steps): 10 s on 16 vCPUs (AMD EPYC).", "r²SCAN DFPT electron–phonon coupling with its ground state, Boltzmann resistivity and Eliashberg equations, stopped early after an imaginary phonon (3 atoms, 288 k-points, 36-point q-mesh): 53 s on 16 vCPUs (AMD EPYC).", "Together these used 18 vCPU-minutes."]}}